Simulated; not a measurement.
{"formula": "CdH2SeBr2", "space_group": "Cmc2_1", "property": "refractive index and optical absorption", "method": {"name": "r²SCAN+rVV10 by independent particles, moved to HSE06's gap, without excitons, local fields, phonons or spin–orbit coupling", "program": "dft", "known_error": "In our tests on 54 crystals with direct gaps over 1.2 eV, it missed the refractive index measured below the gap by 3% on average, while Abbe numbers were about a quarter too high, and absorption near the edge was often only half the measured."}, "notes": ["Local fields would lower the index and the absorption most for light polarised perpendicular to its chains.", "The onsets share the error of HSE06's gap. In our tests on 150 semiconductors to which it gave 1 to 4 eV, HSE06 missed the measured gap by 0.3 eV on average, and was up to about 1 eV too narrow in ionic ones.", "The remaining notes are on the crystal's structure and ground state.", "The gap in r²SCAN+rVV10 is typically 20 to 30% too narrow, by our tests."], "structure": {"cell": {"a": 10.948, "b": 7.44, "c": 6.642}, "sites": [["Cd", "4a", 0, 0.098, 0], ["H", "8b", 0.0964, 0.3128, 0.3813], ["Se", "4a", 0, 0.3881, 0.25], ["Br", "8b", 0.1656, 0.1218, 0.6973]], "relaxed_in": "r²SCAN+rVV10", "starting_structure": "a calculated one from the Alexandria database"}, "values": {"refractive_index_at_long_wavelengths": 1.96, "electronic_permittivity": 3.86, "refractive_index_at_589_nm": 2.02, "refractive_index_at_589_nm_by_polarisation": {"along a": 2.02, "along b": 1.98, "along c": 2.07}, "birefringence_at_long_wavelengths": 0.089, "birefringence_at_589_nm": 0.095, "abbe_number": 23, "onset_of_direct_absorption_at_1_per_μm_eV": 4.09, "onset_above_band_gap_eV": 0.16, "onset_of_direct_absorption_at_10_per_μm_eV": 4.85, "direct_absorption_at_589_nm_per_μm": 0, "efficiency_of_an_ideal_solar_cell_0.5_μm_thick_by_direct_absorption_percent": 0.0}, "ground_state": {"method": "r²SCAN+rVV10", "program": "dft", "energy_above_hull_meV_per_atom": 35, "magnetic_order": "none"}, "notes_on_the_results": {"notes": ["Every transition is moved up by 0.66 eV, which makes the least direct gap 4.02 eV, as in HSE06. The band gap in HSE06 is 3.93 eV, and without phonons nothing is absorbed between the two.", "The transition across r²SCAN+rVV10's least direct gap, at Γ, is allowed: its Kane energy 2|p|²/m is 2.66 eV, as a mean over polarisations (0.00 along a, 8.0 along b and 0.00 along c). Another strong transition lies only 0.13 eV higher, and isn't counted.", "Some polarisation reaches 1 per μm at 4.03 eV, and at 4.26 eV all of them do, a spread of 0.24 eV. By axis, it is first reached at 4.17 eV along a, 4.03 eV along b and 4.26 eV along c.", "Up to 11 eV, the mean ε₂, smoothed by 0.1 eV, has 6 peaks, of which the lowest in energy and the most prominent are 4.9 at 6.1 eV, 5.4 at 7.0 eV, 4.6 at 7.8 eV and 4.6 at 9.8 eV."]}, "run_times": {"this_property": ["HSE06 single point with band energies (12 atoms, 3×3×3 k-mesh, bands at 6 k-points): 16 s on 16 vCPUs (Intel Xeon).", "r²SCAN+rVV10 single point with independent-particle optics (12 atoms, 72 k-points, 36-point k-mesh for the optics, 103 bands, k·p interpolation between the k-points): 27 s on 4 vCPUs (AMD EPYC).", "r²SCAN+rVV10 single point with independent-particle optics (12 atoms, 72 k-points, 1 k-point for the optics, 24 empty bands): 18 s on 4 vCPUs (AMD EPYC).", "Together these used 7.3 vCPU-minutes."]}}